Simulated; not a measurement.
{"formula": "Al(OH)2Br·2H2O", "space_group": "C2/c", "property": "surface energy and band edges", "of": {"face": "(0 1 0)", "termination": "2 H, with 2 O at 0.69 Å beneath it as cut"}, "method": {"name": "r²SCAN+rVV10 on a slab, with HSE06 for the band edges that are marked so", "program": "dft", "known_error": "In our tests on ten faces, ionisation energies were on average 0.4 eV off in HSE06 and 0.8 in r²SCAN, and up to 1.1 and 1.7 too low (MgO), and seven faces' affinities 0.3 and 0.4 eV off on average, and up to 0.9 and 1.2; the surface energy is untested."}, "notes": ["The band edges are the crystal's own, and leave out the face's states in the gap.", "Layers, chains or molecules can stay where the learned potential left them, with forces under the limit, so the outer atoms' moves are unsure.", "The cut breaks only long contacts, 10.2 H–Br (2.30 Å) per nm², for the two new faces together.", "The slab is bare and stoichiometric. A learned potential (PET-OMat) chose its cut and starting positions, from which r²SCAN+rVV10 relaxed it, with its middle held. A reconstruction may have been missed.", "The remaining notes are on the crystal's structure and ground state.", "The gap in r²SCAN+rVV10 is typically 20 to 30% too narrow, by our tests."], "values": {"surface_energy_J_per_m2": 0.32, "ionisation_energy_eV": 6.96, "electron_affinity_eV": 1.52, "ionisation_energy_hse06_eV": 7.46, "electron_affinity_hse06_eV": 1.16, "gap_at_face_eV": 4.7, "filled_surface_states_above_valence_top_eV": 0.74, "tensile_surface_stress_averaged_over_directions_N_per_m": 0.3, "outer_atoms_move_out_from_slab_middle_A": {"H": -0.23}}, "structure": {"cell": {"a": 9.068, "b": 13.168, "c": 5.142, "beta": 122.93}, "sites": [["Al", "4e", 0, 0.0502, 0.25], ["O", "8f", 0.1312, 0.0403, 0.6764], ["O", "8f", 0.1448, 0.1639, 0.2708], ["H", "8f", 0.0902, 0.2162, 0.1094], ["H", "8f", 0.2386, 0.0741, 0.8271], ["H", "8f", 0.2576, 0.1493, 0.2962], ["Br", "4e", 0, 0.6553, 0.25]], "relaxed_in": "r²SCAN+rVV10", "starting_structure": "a measured one from the Crystallography Open Database", "slab": {"atoms": 72, "thickness_A": 19.8, "surface_cell": {"a": 5.14, "b": 7.61, "gamma": 91.6}}}, "ground_state": {"method": "r²SCAN+rVV10", "program": "dft", "energy_above_hull_meV_per_atom": 3, "magnetic_order": "none"}, "run_times": {"this_property": ["The learned potential PET-OMat, first guess at the structure, which DFT may not use (24 atoms): 8 s on 4 vCPUs (AMD EPYC).", "The learned potential PET-OMat, screening and relaxations of candidate slabs, 3 runs (at most 128 atoms): from 3.0 min (1 face) to 15 min (14 faces) on 16 vCPUs (AMD EPYC), summing to 22 min.", "r²SCAN+rVV10 relaxation in a fixed cell, 6 runs (cell with vacuum): from 22 s (48 atoms, 12 k-points, 5 steps) to 64 s (72 atoms, 8 k-points, 7 steps) on 16 vCPUs, summing to 4.2 min.", "r²SCAN+rVV10 single point, 9 runs (cell with vacuum): from 4 s (48 atoms, 6 k-points) to 42 s (120 atoms, 8 k-points) on 16 vCPUs, summing to 2.6 min.", "r²SCAN+rVV10 single point, 3 runs (24 atoms): from 13 s to 21 s (both of those: 48 k-points) on 4 vCPUs (Intel Xeon), summing to 48 s.", "r²SCAN+rVV10 single point with band energies, 3 runs (cell with vacuum): from 45 s (72 atoms, 12 k-points, bands at 29 k-points) to 1.8 min (120 atoms, 8 k-points, bands at 18 k-points) on 16 vCPUs (Intel Xeon), summing to 3.3 min.", "r²SCAN+rVV10 single point with band energies, 2 runs (24 atoms, bands at 1 k-point): 8 s (24 k-points) and 9 s (36 k-points) on 4 vCPUs (Intel Xeon).", "HSE06 single point with band energies (24 atoms, 24 k-points, bands at 3 k-points): 6 s on 16 vCPUs (AMD EPYC).", "HSE06 single point, 3 runs (cell with vacuum): from 44 s (48 atoms, 6 k-points) to 64 s (72 atoms, 3 k-points) on 16 vCPUs (Intel Xeon), summing to 2.6 min.", "Together these used 9.4 vCPU-hours.", "These runs were for 3 cuts of its faces together."]}}